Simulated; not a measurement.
{"formula": "Y8IrGa2", "space_group": "C2/m", "property": "electric field gradients and quadrupole couplings", "method": {"name": "r²SCAN", "program": "dft", "known_error": "These runs use's own PAW data, which differ from the ground state's."}, "notes": ["The gradients are for atoms at rest. Vzz is the tensor's principal value of largest size. A coupling is the size of eQVzz/h, for the isotope's tabulated quadrupole moment Q (Stone, IAEA, INDC(NDS)-0833, 2021). A site's number counts its element's sites in the structure's order.", "Spin–orbit coupling is left out, which can move the gradients at and beside Ir. In our tests it moved some heavy elements' by next to nothing, and Bi's in Bi₂Se₃ by over half."], "caution": "Some of these results are doubtful; see the notes after them.", "values": {"sites": {"Y1": {"Vzz_1e21_V_per_m2": -4.6, "asymmetry": 0.91}, "Y2": {"Vzz_1e21_V_per_m2": -8.03, "asymmetry": 0.06}, "Y3": {"Vzz_1e21_V_per_m2": -3.54, "asymmetry": 0.7}, "Y4": {"Vzz_1e21_V_per_m2": 3.05, "asymmetry": 0.9}, "Ir": {"Vzz_1e21_V_per_m2": -3.72, "asymmetry": 0.2, "Vzz_axis": "at 33° to its shortest bond (to Y)", "isotope": "191Ir", "quadrupole_coupling_size_MHz": 73.4, "highest_NQR_line_MHz": 36.9}, "Ga": {"Vzz_1e21_V_per_m2": 3.91, "asymmetry": 0.17, "isotope": "69Ga", "quadrupole_coupling_size_MHz": 16.2, "highest_NQR_line_MHz": 8.12}}}, "structure": {"cell": {"a": 18.785, "b": 4.933, "c": 6.58, "beta": 104.09}, "sites": [["Y", "4i", 0.0878, 0, 0.4473], ["Y", "4i", 0.1539, 0, 0.9844], ["Y", "4i", 0.2882, 0, 0.6714], ["Y", "4i", 0.4728, 0, 0.2082], ["Ir", "2a", 0, 0, 0], ["Ga", "4i", 0.3158, 0, 0.2465]], "relaxed_in": "r²SCAN", "starting_structure": "a calculated one from the Alexandria database"}, "ground_state": {"method": "r²SCAN", "program": "dft", "energy_above_hull_meV_per_atom": 73, "magnetic_order": "none"}, "notes_on_the_results": {"notes": ["By Löwdin's projections in the DFT code, Ir's d orbitals hold 8.12 electrons, and dxy + dx²−y² − (dxz + dyz)/2 − dz² is +0.03, with z along the axis of Vzz. These counts move charge from anions to cations, so they compare only between sites with like neighbours, and to about 0.03 electron. A positive imbalance makes Vzz more positive, but uneven p orbitals, which aren't counted, often outweigh it.", "The gradient at Ir is less sure than the known error says.", "At Y1, Y2, Y3, Y4 and Ga, a coarser mesh of k-points may change the gradient by up to a quarter, or by 0.04 × 10²¹ V/m² where it is small.", "Where the asymmetry is near 1, Vzz's sign and axis say little."]}, "run_times": {"this_property": ["r²SCAN single point with electric field gradients (11 atoms, 756 k-points): 92 s on 4 vCPUs (Intel Xeon).", "r²SCAN single point with electric field gradients on a coarser k-mesh as a check (11 atoms, 320 k-points): 83 s on 4 vCPUs (Intel Xeon).", "r²SCAN single point (11 atoms, 320 k-points): 17 s on 16 vCPUs (AMD EPYC).", "Together these used 16 vCPU-minutes."]}}